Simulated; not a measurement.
{"material": "amorphous SiO₂/largely crystalline HfO₂ with an oxide layer of 50% B and 50% Ra", "family": "dipole layers between amorphous silica and largely crystalline hafnia", "design": {"dopant": "Ra", "codopant": "B", "share": 50}, "added_cations_1e14_per_cm2": {"B": 3.63, "Ra": 3.63}, "method": "Learned potentials made this structure. NEP89 quenched the two films, and PET-MAD relaxed them, and then, with every mass set to 25 u, melted the middle of the stack at 5000 K, held it at 3200 K for 4.5 ps, cooled it to 1400 K in 9 ps and then to 100 K, and relaxed it. r²SCAN at 500 eV (PAW, Γ point, dipole correction) then relaxed it for up to 12 steps, towards 0.12 eV/Å. Atoms tagged 0 stayed where the potentials put them, and those tagged 2 moved as one body. The undoped stacks' and crystalline oxides' values were calculated beforehand in the DFT code, with the same PAW files. A threshold shift is the vacuum step of a blank, which is the same stack with a layer of HfO₂, less this stack's.", "check_against_measurements": "This method missed its check: for six elements, differences between mean shifts were 0.32 V off, where 0.25 was allowed and predicting no change gives 0.44. That supports a large change's direction, and not its size. The other quantities are unchecked. No measured shift was compared for B. No measured shift was compared for Ra.", "limits": "There is no silicon channel, gate metal or fixed charge, and the layer was put at the interface by hand. The potentials have no explicit long-range electrostatics. PET-MAD's energies favour large dipoles more than r²SCAN's do, so it probably exaggerates differences between layers. The slab's free faces can set its gap. The melt's height is fixed by an assumed volume for each oxide, which the added thickness mostly repeats.", "note": "This is one small glass. Its step scatters from glass to glass by 0.6 to 1.2 V, depending on the layer, so only the mean of many is a prediction. A state's shares are as the DFT code divides it among the atoms, and another division would give other shares.", "zero_of_the_shifts": "The blank only adds HfO₂ to HfO₂, which should shift nothing, yet its vacuum step lies 0.26 ± 0.05 V from that of the stack with no layer, for an unknown cause. So the zero of these shifts is unsure by about that much, and those from the blank were mostly more negative than the measured ones.", "threshold_shift_of_all_cells_V": {"mean": -0.933, "standard_error": 0.08, "cells": 128, "mean_from_the_stack_with_no_layer": -0.669}, "r2SCAN": {"vacuum_step_hafnia_less_silica_eV": -0.438, "slab_gap_eV": 3.781, "highest_filled_state_shares": {"Si": 0.0, "O": 0.95, "Hf": 0.04, "Ra": 0.01, "B": 0.0}, "lowest_empty_state_shares": {"Si": 0.05, "O": 0.59, "Hf": 0.15, "Ra": 0.15, "B": 0.05}, "threshold_shift_V": -0.955, "largest_force_left_eV_per_angstrom": 0.276, "dopants": {"B": {"effective_coordination_number": 2.96, "oxygen_bond_angstrom": 1.371, "share_of_its_oxygens_on_Si": 0.2, "share_of_its_oxygens_on_Hf": 0.6}, "Ra": {"effective_coordination_number": 5.56, "oxygen_bond_angstrom": 2.809, "share_of_its_oxygens_on_Si": 0.21, "share_of_its_oxygens_on_Hf": 0.83}}, "Si_O_Si_bridges": 46, "oxygens_on_one_Si": 5, "O_O_bonds": 0}, "structure_from_the_learned_potentials": {"cell_angstrom": [10.5, 10.5, 29.0], "elements": "Si O O O O O O O O O Si Si O Si O O O O O Si O O Si Si Si O O Si O O O O O Si Si Si Si O O O Si O Si O O Si O Si O O O O O O O Si Si O O Si O Si Si O O Si O O O O O Si Hf Hf O Hf Hf O O O Hf O Hf O O O O O O O O O O O Hf Hf O O O O O O O O O O O Hf O O O Hf O Hf Hf O Hf O O Hf O Hf Hf O O Hf O O Hf O O Hf Hf O Hf O O O Hf O Hf O O Hf O Ra Ra O B O B O B O O Ra O O O B O Ra", "tags": "010010000000111110100001100110100011110101010110101010110010011000011110111212122212222222211122112221121221121212111212122211122111212111121221111111111111111111", "positions_angstrom": [[1.001, 0.464, 6.11], [1.114, 9.264, 9.661], [0.733, 9.462, 5.483], [10.414, 1.648, 5.768], [4.817, 6.978, 13.876], [9.079, 9.995, 8.447], [3.467, 5.588, 7.322], [7.79, 6.24, 5.122], [2.524, 7.428, 5.497], [0.857, 7.606, 7.435], [3.625, 1.691, 6.574], [9.263, 5.832, 5.704], [9.135, 1.89, 12.276], [2.545, 0.286, 12.76], [2.912, 5.673, 13.936], [7.752, 4.106, 12.012], [7.696, 6.64, 11.379], [1.061, 4.887, 7.671], [10.179, 9.952, 12.519], [0.24, 6.236, 8.065], [2.949, 3.075, 7.06], [9.174, 3.035, 7.801], [0.988, 7.881, 5.832], [8.426, 5.252, 11.012], [3.308, 4.567, 11.061], [4.939, 6.402, 5.174], [7.831, 2.153, 5.744], [10.359, 0.894, 11.824], [0.128, 6.456, 9.629], [4.55, 7.909, 7.254], [4.777, 1.242, 10.273], [6.599, 3.22, 7.801], [0.977, 0.293, 7.716], [2.572, 4.368, 7.934], [7.764, 2.51, 11.644], [0.105, 10.341, 8.992], [0.924, 6.238, 11.059], [7.452, 9.057, 10.31], [10.41, 6.859, 5.112], [2.493, 9.447, 11.831], [3.802, 6.824, 6.289], [7.795, 2.35, 10.036], [9.294, 2.764, 6.178], [8.086, 4.828, 9.49], [5.089, 1.95, 5.906], [6.651, 7.75, 10.84], [3.186, 4.284, 9.456], [7.906, 3.385, 8.779], [1.377, 1.373, 12.343], [3.947, 0.714, 7.807], [4.984, 0.438, 17.768], [9.305, 6.053, 7.329], [10.378, 0.915, 10.204], [6.349, 5.993, 7.284], [1.783, 4.879, 11.458], [4.823, 1.871, 11.738], [7.565, 9.588, 8.778], [6.233, 4.165, 5.347], [2.358, 7.195, 10.49], [6.339, 5.727, 5.677], [6.504, 0.295, 8.552], [4.833, 0.213, 9.035], [2.535, 8.784, 10.288], [2.498, 0.951, 5.662], [7.126, 8.416, 7.759], [6.422, 2.822, 6.214], [9.533, 4.225, 5.452], [9.932, 5.261, 11.529], [5.765, 7.172, 9.607], [4.004, 3.249, 11.704], [3.937, 9.404, 9.618], [5.906, 7.376, 7.989], [8.144, 9.125, 15.556], [10.47, 4.694, 18.24], [0.116, 1.75, 20.003], [8.771, 7.021, 23.459], [5.236, 0.245, 19.768], [1.767, 8.275, 21.875], [3.628, 7.23, 18.779], [1.77, 0.301, 22.07], [3.52, 9.687, 22.359], [5.269, 8.275, 21.877], [0.21, 0.181, 18.608], [0.023, 5.871, 23.883], [3.519, 3.064, 23.83], [8.77, 5.549, 22.073], [0.02, 8.311, 23.832], [5.268, 3.025, 21.874], [7.016, 3.063, 23.829], [7.019, 8.314, 23.834], [3.521, 0.624, 23.883], [0.984, 6.562, 18.678], [3.408, 4.359, 20.18], [1.56, 8.984, 17.841], [3.52, 4.436, 22.358], [0.02, 9.686, 22.361], [2.156, 10.124, 14.199], [6.808, 1.611, 16.71], [0.02, 3.063, 23.828], [7.019, 0.624, 23.888], [1.77, 3.026, 21.874], [6.78, 9.6, 20.226], [10.254, 4.362, 20.162], [3.52, 5.874, 23.886], [9.871, 5.899, 16.737], [8.769, 8.276, 21.877], [5.272, 0.3, 22.069], [2.044, 2.526, 19.812], [5.01, 4.53, 18.101], [5.269, 5.55, 22.07], [9.894, 8.14, 14.931], [7.019, 9.686, 22.363], [2.819, 5.607, 16.322], [1.771, 7.021, 23.457], [5.386, 3.433, 19.743], [6.628, 1.83, 19.723], [8.646, 2.549, 19.784], [8.769, 0.299, 22.074], [8.825, 0.942, 18.459], [5.27, 1.771, 23.457], [3.51, 9.582, 20.19], [8.77, 1.772, 23.458], [5.269, 7.021, 23.459], [7.018, 5.874, 23.883], [3.962, 1.876, 19.971], [3.276, 5.356, 18.33], [8.868, 3.485, 18.018], [0.02, 0.624, 23.884], [1.771, 1.773, 23.457], [1.983, 1.118, 18.396], [0.276, 9.302, 20.126], [2.021, 8.237, 19.716], [7.018, 4.437, 22.358], [1.771, 3.809, 18.157], [0.021, 4.437, 22.358], [6.82, 8.122, 14.347], [7.119, 4.332, 20.245], [0.052, 0.529, 16.61], [8.886, 1.714, 16.508], [1.772, 5.551, 22.067], [0.747, 8.672, 13.58], [3.516, 8.314, 23.829], [8.769, 3.025, 21.875], [0.275, 7.663, 16.886], [0.674, 7.164, 12.403], [1.999, 2.006, 15.9], [4.048, 8.716, 16.525], [5.822, 8.206, 12.144], [2.527, 6.21, 15.162], [6.368, 1.936, 12.236], [5.879, 7.779, 13.445], [1.785, 7.388, 15.191], [3.978, 6.117, 13.17], [4.213, 5.706, 11.897], [4.006, 0.959, 12.828], [9.656, 5.033, 14.2], [9.104, 8.563, 17.386], [6.592, 9.68, 16.73], [10.141, 3.056, 15.659], [6.187, 0.489, 17.045], [8.472, 0.383, 15.002], [7.691, 7.301, 19.563]]}, "structure_after_r2SCAN": {"cell_angstrom": [10.5, 10.5, 29.0], "elements": "Si O O O O O O O O O Si Si O Si O O O O O Si O O Si Si Si O O Si O O O O O Si Si Si Si O O O Si O Si O O Si O Si O O O O O O O Si Si O O Si O Si Si O O Si O O O O O Si Hf Hf O Hf Hf O O O Hf O Hf O O O O O O O O O O O Hf Hf O O O O O O O O O O O Hf O O O Hf O Hf Hf O Hf O O Hf O Hf Hf O O Hf O O Hf O O Hf Hf O Hf O O O Hf O Hf O O Hf O Ra Ra O B O B O B O O Ra O O O B O Ra", "tags": "010010000000111110100001100110100011110101010110101010110010011000011110111212122212222222211122112221121221121212111212122211122111212111121221111111111111111111", "positions_angstrom": [[1.001, 0.464, 6.11], [1.082, 9.281, 9.668], [0.733, 9.462, 5.483], [10.414, 1.648, 5.768], [4.786, 7.03, 13.839], [9.079, 9.995, 8.447], [3.467, 5.588, 7.322], [7.79, 6.24, 5.122], [2.524, 7.428, 5.497], [0.857, 7.606, 7.435], [3.625, 1.691, 6.574], [9.263, 5.832, 5.704], [9.123, 1.978, 12.214], [2.477, 0.328, 12.747], [2.753, 5.928, 13.777], [7.633, 4.132, 11.97], [7.655, 6.636, 11.386], [1.061, 4.887, 7.671], [10.095, 10.037, 12.405], [0.24, 6.236, 8.065], [2.949, 3.075, 7.06], [9.174, 3.035, 7.801], [0.988, 7.881, 5.832], [8.395, 5.244, 11.0], [3.277, 4.596, 11.054], [4.939, 6.402, 5.174], [7.831, 2.153, 5.744], [10.331, 0.986, 11.757], [0.084, 6.427, 9.629], [4.55, 7.909, 7.254], [4.755, 1.269, 10.26], [6.599, 3.22, 7.801], [0.977, 0.293, 7.716], [2.572, 4.368, 7.934], [7.717, 2.533, 11.633], [0.097, 10.362, 8.991], [0.835, 6.218, 11.089], [7.459, 9.047, 10.302], [10.41, 6.859, 5.112], [2.439, 9.475, 11.831], [3.802, 6.824, 6.289], [7.754, 2.356, 10.023], [9.294, 2.764, 6.178], [8.085, 4.836, 9.47], [5.089, 1.95, 5.906], [6.63, 7.759, 10.829], [3.181, 4.283, 9.449], [7.906, 3.385, 8.779], [1.345, 1.435, 12.293], [3.947, 0.714, 7.807], [4.616, 0.597, 17.5], [9.305, 6.053, 7.329], [10.384, 1.003, 10.132], [6.349, 5.993, 7.284], [1.747, 4.886, 11.431], [4.785, 1.889, 11.734], [7.565, 9.588, 8.778], [6.233, 4.165, 5.347], [2.308, 7.206, 10.503], [6.339, 5.727, 5.677], [6.504, 0.295, 8.552], [4.822, 0.219, 9.047], [2.501, 8.788, 10.3], [2.498, 0.951, 5.662], [7.126, 8.416, 7.759], [6.422, 2.822, 6.214], [9.533, 4.225, 5.452], [9.872, 5.251, 11.585], [5.754, 7.17, 9.596], [3.992, 3.285, 11.697], [3.911, 9.417, 9.63], [5.906, 7.376, 7.989], [7.932, 9.536, 15.342], [9.882, 4.813, 17.818], [-0.42, 1.885, 19.742], [8.27, 7.212, 23.203], [4.777, 0.446, 19.513], [1.267, 8.467, 21.618], [3.166, 7.402, 18.514], [1.27, 0.492, 21.813], [3.019, 9.879, 22.102], [4.769, 8.467, 21.62], [-0.316, 0.351, 18.284], [-0.478, 6.063, 23.626], [3.019, 3.256, 23.573], [8.27, 5.74, 21.817], [-0.481, 8.502, 23.575], [4.768, 3.216, 21.617], [6.515, 3.255, 23.573], [6.519, 8.505, 23.578], [3.021, 0.816, 23.627], [0.636, 6.672, 18.331], [2.933, 4.574, 19.961], [1.149, 9.196, 17.594], [3.02, 4.628, 22.102], [-0.481, 9.877, 22.105], [2.036, 10.191, 14.178], [6.33, 1.893, 16.389], [-0.48, 3.254, 23.571], [6.518, 0.815, 23.632], [1.27, 3.217, 21.617], [6.299, 9.784, 19.966], [9.685, 4.503, 19.803], [3.02, 6.065, 23.629], [9.066, 6.366, 16.796], [8.268, 8.467, 21.62], [4.771, 0.491, 21.813], [1.508, 2.664, 19.555], [4.429, 4.633, 17.815], [4.768, 5.742, 21.814], [9.637, 8.375, 14.754], [6.519, 9.878, 22.107], [2.339, 5.501, 16.064], [1.271, 7.212, 23.2], [4.875, 3.63, 19.483], [6.139, 2.03, 19.492], [8.14, 2.773, 19.554], [8.268, 0.491, 21.818], [8.306, 1.202, 18.14], [4.77, 1.963, 23.2], [3.033, 9.779, 19.94], [8.269, 1.963, 23.202], [4.769, 7.213, 23.203], [6.518, 6.066, 23.627], [3.469, 2.07, 19.695], [2.716, 5.52, 18.137], [8.164, 3.734, 17.804], [-0.48, 0.815, 23.627], [1.27, 1.964, 23.2], [1.488, 1.262, 18.176], [-0.201, 9.469, 19.839], [1.592, 8.448, 19.462], [6.518, 4.628, 22.102], [1.262, 3.96, 17.979], [-0.48, 4.628, 22.101], [6.848, 8.12, 14.223], [6.589, 4.549, 20.009], [-0.39, 1.024, 16.33], [8.424, 2.122, 16.322], [1.272, 5.742, 21.81], [0.62, 8.747, 13.491], [3.015, 8.506, 23.572], [8.268, 3.217, 21.618], [-0.099, 7.867, 16.719], [0.529, 7.229, 12.343], [1.678, 2.402, 15.762], [3.693, 8.888, 16.316], [5.75, 8.244, 12.083], [2.202, 6.275, 14.998], [6.331, 1.937, 12.227], [5.841, 7.817, 13.387], [1.467, 7.458, 15.104], [3.901, 6.233, 13.109], [4.186, 5.741, 11.868], [3.95, 0.976, 12.801], [8.726, 5.657, 14.247], [8.91, 9.112, 17.16], [6.217, 9.955, 16.303], [9.722, 3.746, 15.854], [5.78, 0.727, 16.721], [8.091, 0.793, 14.729], [7.459, 7.488, 19.339]]}, "run_times": ["melt and quench of 2 cells with the learned potential PET-MAD, 64 runs (162 atoms): 3,363 to 5,382 s each on 4 vCPUs (AMD EPYC).", "r²SCAN relaxation, 128 runs (162 atoms): 277 to 1,927 s each on 16 vCPUs (AMD EPYC, Intel Xeon).", "HSE06 single point, 4 runs (162 atoms): 402 to 919 s each on 16 vCPUs (AMD EPYC, Intel Xeon)."]}